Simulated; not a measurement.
{"formula": "Sr2Au2Bi", "space_group": "P4/mbm", "property": "optical response and colour of a metal", "method": {"name": "r²SCAN+rVV10", "program": "dft", "known_error": "In our tests on 21 metals, its reflectance near 633 nm missed the measured one by 4 percentage points in the median, but by 19 to 28 in copper, TiN and AuAl₂, and in an earlier test by 38 in VN."}, "notes": ["The spectrum is that of independent particles, without local fields or spin–orbit coupling. The free electrons' damping isn't calculated, but taken as 0.1 eV. The transitions between bands are smeared by 0.1 eV, and their lifetimes, which would smooth peaks and dips, are left out.", "r²SCAN+rVV10 puts the filled d bands of Au too high, so any transitions from them begin too low, in a true metal by some tenths of an eV.", "The lowest plasmon is taken as the first energy at which ε₁ rises through zero with an ε₂ under 2, or under 5 if that zero is sharp. The strongest peak of energy loss can lie far higher."], "structure": {"cell": {"a": 8.315, "c": 4.05}, "sites": [["Sr", "4g", 0.1789, 0.6789, 0], ["Au", "4h", 0.3822, 0.8822, 0.5], ["Bi", "2b", 0, 0, 0.5]], "relaxed_in": "r²SCAN+rVV10", "starting_structure": "a calculated one from the Alexandria database"}, "values": {"unscreened_plasma_energy_of_free_electrons_eV": 4.86, "least_unscreened_plasma_energy_over_polarisations_eV": 4.49, "polarisation_of_plasmon_and_onset": "along c", "lowest_plasmon_eV": 2.56, "interband_onset_eV": null, "width_of_clear_window_above_plasmon_eV": 0.0, "reflectance_percent": {"450 nm": 42, "550 nm": 56, "633 nm": 60, "650 nm": 61}, "permittivity_at_633_nm": {"ε1": 1.0, "ε2": 19}, "interband_ε2": {"0.5 eV": 23, "0.75 eV": 8.7, "1 eV": 10, "1.25 eV": 15, "1.5 eV": 9.8, "2 eV": 19, "3 eV": 7.1, "5 eV": 5.5}, "colour_CIELAB": {"L*": 79, "a*": -1, "b*": 13, "C*": 13}, "sunlight_absorbed_by_an_opaque_piece_percent": 41, "daylight_through_a_10_nm_film_percent": 41, "width_of_hyperbolic_range_eV": 0.0, "absorption_of_a_small_sphere_in_water_um2_per_um3": {"400 to 700 nm": 26, "700 to 1350 nm": 6.2}, "mean_interband_ε2_from_800_to_2500_nm": 12}, "ground_state": {"method": "r²SCAN+rVV10", "program": "dft", "energy_above_hull_meV_per_atom": 77, "magnetic_order": "none"}, "notes_on_the_results": {"notes": ["A reflectance is a flat surface's at normal incidence, and the colour is that of its mirror reflection in daylight. They and ε are means over polarisations. The film is free-standing, and the sunlight is AM1.5G. The sphere is far smaller than the wavelength, and a value for a range is a mean over photon energy.", "The crystal is so anisotropic that the film is calculated from the whole tensor of ε, and not from its mean. The film's value is the daylight that passes through flat grains which are much wider than the wavelength, averaged over all their orientations, for unpolarised light that falls face on. A single crystal 10 nm thick would pass 19 to 47%, depending on its orientation. A film whose grains are far smaller than its thickness would pass 32%, by Bruggeman's effective medium. We haven't tested either model of the grains against a measured film, and grains of a size between them can give a value outside both.", "The free electrons' plasma energy is 4.86 eV (4.5 across c and 5.5 along c). The plasmon is given for light polarised along c, where the crystal conducts best. With the transitions between bands, the lowest plasmon lies at 2.56 eV, where that polarisation's ε₁ rises through zero and ε₂, with the free electrons' part, is 1.7. By axis, the lowest plasmons are: none under 8 eV (a zero at 0.93 eV is too damped) across c and 2.56 eV along c.", "Up to 8 eV, the mean ε₂ of the transitions between bands has local peaks of 15 at 1.2 eV, 19 at 2.0 eV and 7.6 at 4.7 eV. For light polarised along c, the ε₂ of the transitions between bands is already over 1 at 0.3 eV, the lowest energy that is looked at, so no onset is given. It is over 1 at the plasmon, so no clear window, in which it would stay under 1, opens there.", "At 633 nm, by axis, ε is 3.5 + 27i across c and −3.9 + 2.4i along c. Depending on the polarisation, it reflects 57% across c and 65% along c, a contrast of 9 points by the unrounded values.", "Between 0.5 and 5 eV, a small sphere of it in water absorbs with its most prominent peak at 1.99 eV, where its cross-section for each volume is 33 μm² per μm³ and ε is −3.6 + 2.5i for the polarisation that absorbs most. By 5 eV that cross-section has risen further, to 93. The sphere's plasmon needs ε₁ near −3.5 and a small ε₂.", "From 2.56 eV to 4.75 eV, ε₁ is negative for one polarisation and positive for another, and that is the widest of several such stretches. But to count as hyperbolic it has to be larger in size than ε₂ in both, and no such range is 0.05 eV wide. Within that stretch it comes nearest at 3.68 eV, where ε is −4.0 + 6.4i across c and 4.3 + 6.0i along c.", "The remaining notes are on the crystal's structure and ground state.", "Another structure of this formula, one from OQMD in space group Cmmm, lies 65 meV per atom below the crystal."]}, "run_times": {"this_property": ["r²SCAN+rVV10 single point with independent-particle optics (10 atoms, 216 k-points, 173 bands, k·p interpolation between the k-points): 3.1 min on 4 vCPUs (Intel Xeon)."]}}